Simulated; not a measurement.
{"formula": "Cs2PtTe2", "space_group": "Immm", "property": "Bader charges", "method": {"name": "r²SCAN+rVV10, with Bader's analysis of the density", "program": "our DFT code", "known_error": "In our tests on over 100 crystals, our DFT code's and VASP's mean charges of an element differed by 0.01 e in the median, and by about 0.3 e at most, in perchlorates, where our DFT code's match a calculation with all the electrons."}, "notes": ["A Bader charge is not an oxidation state: in a salt it's usually smaller, and in an alloy it also counts how the atoms share the space.", "Our own script averages the atoms' charges, and gives any maximum of the density on a bond between two like atoms of a non-metal or metalloid to those atoms.", "The values leave out spin–orbit coupling.", "The remaining notes are on the crystal's structure and ground state.", "Without spin–orbit coupling, a narrow gap in r²SCAN+rVV10 of a compound of Sb, Te, Hg or Tl can be too wide as well as too narrow."], "values": {"mean_charges_e": {"Cs": 0.74, "Pt": -0.51, "Te": -0.49}, "mean_basin_volumes_Å3": {"Cs": 38.5, "Pt": 28.5, "Te": 40.9}}, "structure": {"cell": {"a": 4.032, "b": 8.308, "c": 11.183}, "sites": [["Cs", "4i", 0, 0, 0.3001], ["Pt", "2b", 0, 0.5, 0.5], ["Te", "4g", 0, 0.2083, 0]], "relaxed_in": "r²SCAN+rVV10", "starting_structure": "a calculated one, made by putting other elements into a structure from the Materials Project or the Crystallography Open Database and relaxing it with the learned potential PET-OMat"}, "ground_state": {"method": "r²SCAN+rVV10", "program": "our DFT code", "energy_above_hull_meV_per_atom": 0, "magnetic_order": "none"}, "run_times": {"this_property": ["Our DFT code, r²SCAN+rVV10 single point with Bader charges (5 atoms, 288 k-points): 32 s on 4 vCPUs (Intel Xeon)."]}}